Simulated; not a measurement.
{"formula": "CuGaO2", "space_group": "R-3m", "property": "spin–orbit splittings at the band edges", "method": {"name": "r²SCAN with spin–orbit coupling", "program": "dft", "known_error": "In our tests on 11 semiconductors with no atom heavier than tellurium, r²SCAN's split-off energies were typically 5% under the measured ones (in Carrier and Wei, arXiv:cond-mat/0403409), while its gaps are usually too narrow, and its spin splittings have had only one test against measurement (Sakano et al., arXiv:1205.3005)."}, "notes": ["The bands, and so the gap, were made self-consistent with spin–orbit coupling, with no atom moved.", "The crystal has an inversion, which with time reversal keeps every level twofold, so no band's spins are split.", "Coordinates of k are in the reciprocal axes of the conventional cell.", "The remaining notes are on the crystal's structure and ground state.", "r²SCAN puts Cu's and Ag's filled d levels too high, so such a compound's gap is typically 0.8 to 1.5 eV too narrow, and can close."], "values": {"r²SCAN_gap_without_the_coupling_eV": 1.3, "r²SCAN_gap_with_the_coupling_eV": 1.29, "valence_top_at": "near k = (0.17, 0.42, 1)", "conduction_bottom_at": "Γ", "valence_spin_splitting_meV": 0, "valence_spin_splitting_coefficient_α_eV_Å": 0, "conduction_spin_splitting_meV": 0, "conduction_spin_splitting_coefficient_α_eV_Å": 0}, "measured": ["Measured: band gap 2.55 eV (powder, optical absorption)."], "structure": {"cell": {"a": 2.966, "c": 17.148}, "sites": [["Cu", "3a", 0, 0, 0], ["Ga", "3b", 0, 0, 0.5], ["O", "6c", 0, 0, 0.1079]], "relaxed_in": "r²SCAN", "starting_structure": "a calculated one from the Materials Project"}, "ground_state": {"method": "r²SCAN", "program": "dft", "energy_above_hull_meV_per_atom": 0, "magnetic_order": "none"}, "notes_on_the_results": {"notes": ["Without the coupling, neither edge is a threefold level that lies clear of the other bands, so no split-off energy is given."]}, "run_times": {"this_property": ["r²SCAN+SOC single point with band energies (4 atoms, 256 k-points, with a search for the band edges): 14 s on 4 vCPUs (AMD EPYC)."]}}